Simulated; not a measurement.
{"formula": "Hf4PtGa3", "space_group": "Pmm2", "property": "orbital make-up of the electronic states", "method": {"name": "r²SCAN, with Löwdin's projections of the states", "program": "our DFT code", "known_error": "In our tests on 61 crystals, our DFT code and VASP agreed within 0.05 eV on a centre and 1 point on a share nine times in ten, but another choice of orbitals often changes a share by 10 to 60% of itself, and typically moves a centre by 0.1 eV, or by 0.3 for an early metal's d and 0.7 for a metal's p."}, "notes": ["Our DFT code projects the states on free atoms' orbitals, made orthogonal by Löwdin's method, and our own script averages over energy, so counts and shares are approximate.", "A shell's centre is the mean energy of the middle 80% of its filled states, over all its element's atoms, and its marks are the means around their 10% and 90% points. Its count includes its share of the bonds, so a formally empty shell has one too.", "Energies are from the Fermi level, and states are counted down to −12 eV, or −17 for Hf 5d, Ga 4s and Ga 4p. A shell may have gaps between its marks, so its centre is a mean and needn't be a level. Weight in a distant band can pull a mark far out, and the centre too.", "Densities of states are of both spins, and are converged to about 5%, except beside narrow peaks and in dips. Those at the Fermi level are averaged over about 0.1 eV, so beside a steep edge they take in its tail.", "The rest of the states lies in shells that aren't named, such as most elements' outer s, or in no orbital, as between the atoms. Most metals' empty p shells aren't projected on, so their neighbours' counts and shares take in part of that weight.", "These states are calculated without spin–orbit coupling, which would split Hf 5d and Pt 5d."], "structure": {"cell": {"a": 3.827, "b": 3.837, "c": 10.171}, "sites": [["Hf", "1a", 0, 0, 0], ["Hf", "1b", 0, 0.5, 0.2881], ["Hf", "1c", 0.5, 0, 0.494], ["Hf", "1d", 0.5, 0.5, 0.7801], ["Pt", "1a", 0, 0, 0.7346], ["Ga", "1b", 0, 0.5, 0.5579], ["Ga", "1c", 0.5, 0, 0.2216], ["Ga", "1d", 0.5, 0.5, 0.0616]], "relaxed_in": "r²SCAN", "starting_structure": "a calculated one from the Alexandria database"}, "values": {"filled_shells": {"Hf 5d": {"electrons_per_atom": 3.0, "centre_eV": -2.17, "lower_mark_eV": -5.9, "upper_mark_eV": -0.4}, "Pt 5d": {"electrons_per_atom": 8.7, "centre_eV": -4.39, "lower_mark_eV": -5.4, "upper_mark_eV": -2.9}, "Ga 4s": {"electrons_per_atom": 1.0, "centre_eV": -7.02, "lower_mark_eV": -9.4, "upper_mark_eV": -3.1}, "Ga 4p": {"electrons_per_atom": 2.5, "centre_eV": -2.83, "lower_mark_eV": -6.8, "upper_mark_eV": -0.8}}, "states_at_the_fermi_level_per_eV_per_atom": 0.5, "mean_states_per_eV_per_atom_in_ranges_from_the_fermi_level": {"−1.5 to 0 eV": 0.73, "−0.3 to 0 eV": 0.53, "0 to 0.3 eV": 0.47, "0 to 1.5 eV": 0.52}, "shares_at_the_fermi_level_percent": {"Hf 5d": 73, "Ga 4p": 14, "Pt 5d": 5, "Ga 4s": 1, "the rest": 7}, "states_at_the_fermi_level_per_eV_per_atom_of_its_element": {"Hf 5d": 0.73, "Pt 5d": 0.21, "Ga 4s": 0.01, "Ga 4p": 0.18}}, "ground_state": {"method": "r²SCAN", "program": "our DFT code", "energy_above_hull_meV_per_atom": 45, "magnetic_order": "none"}, "notes_on_the_results": {"notes": ["Within 1.5 eV of the Fermi level the density of states, per eV and atom and averaged over about 0.1 eV, is highest (0.91) at −1.20 eV. It stays above half of that from −1.98 to +0.23 eV, which reaches beyond those 1.5 eV. Within 1.5 eV of the Fermi level it is lowest (0.33) at +1.35 eV."]}, "run_times": {"this_property": ["Our DFT code, r²SCAN single point with density of states (8 atoms, 324 k-points, 2,023-point k-mesh for the density of states): 33 s on 16 vCPUs (AMD EPYC)."]}}